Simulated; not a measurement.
{"material": "NbNi₃ on ZnO(10-10)", "family": "contacts to zinc oxide and gallium oxide", "design": {"semiconductor": "ZnO", "face": "(10-10)", "contact": "NbNi3"}, "name": "NbNi₃ on ZnO(10-10)", "semiconductor": "ZnO", "semiconductor_face": "(10-10)", "contact": "NbNi3", "contact_structure": "relaxed from COD 1522733", "contact_space_group": "Pmmn", "spin": "none, so any magnetic order is left out", "terminating_element": null, "segregated_element": null, "method": "Periodic cells of alternating semiconductor and contact, each with two interfaces and its own orientation of the contact, which takes the strain. The learned potential PET-MAD chose each cell's endings and arrangement. Our DFT code then relaxed all but the semiconductor's middle in r²SCAN (PAW, 480 eV). A barrier joins r²SCAN's Fermi level to the bulk's HSE06 band edges through the electrostatic potential in that middle, with spin–orbit coupling in the valence edge. It and the interface energy are means of the cell's two interfaces. The interface energy is against the bulk semiconductor and the strained contact, whose strain energy is the learned potential's, at the chemical potentials given, which are in the middle of any range that is left free, and against the pure element for any added atoms. That with no reservoir has each cell at the potentials that favour it least, of those that the two crystals allow. A relaxation has settled once its forces are under 0.12 eV/Å and the next step promises under 0.03 eV, or once they are under 0.35 eV/Å and two steps have gained under 0.03 eV.", "check_against_measurements": {"summary": "This method failed its comparison with measurements on such contacts. Against published electron barriers of 28 contacts on ZnO and β-Ga₂O₃, it was 0.57 eV off (root mean square), and 0.28 eV too low on average. The difference between two contacts was 0.75 eV off, which is worse than the 0.25 eV of predicting none, as it makes barriers vary with the metal far more than measured ones do. Compounds and interface energies are unchecked. That comparison came before the search was made to favour stoichiometric faces, and a rerun of most of its cases was still worse than predicting none. The calculated gaps of ZnO and β-Ga₂O₃ are only 2.50 and 4.19 eV, against a measured 3.35 (as quoted in Allen's thesis, University of Canterbury, 2008) and 4.88 (as quoted by Mock et al., Physical Review B 96, 245205, 2017), so hole barriers are probably too low. So these values are this method's, and aren't known to be a real contact's.", "properties": {}}, "notes": ["every interface is clean and at 0 K; the search lets the outer 3 to 4 Å of each crystal mix, which for a reactive metal can take up most or all of the contact, as that may be only 11 Å thick", "the search is short and can miss the lowest arrangement, and the barriers have no image lowering or band bending", "the k-mesh is shifted to leave out the zone's centre, so states at a band's very edge aren't sampled; a negative barrier means that the Fermi level lies in the band, and its size is rough", "VASP supplied the band edges' small steps from the k-mesh to the true extrema, and the spin–orbit shift", "in choosing the cells, any more or less O than a stoichiometric face has was priced at whichever end of the semiconductor's range of chemical potentials favours it least"], "caution": "Some of these results are doubtful; see the notes after them.", "electron_barrier_eV": -0.11, "hole_barrier_eV": 2.61, "hse06_band_gap_eV": 2.5, "interface_energy_J_per_m2": 0.97, "interface_energy_with_no_reservoir_J_per_m2": 1.2, "values_are": "means over the cells", "cells_without_a_result": 0, "barrier_standard_error_eV": 0.16, "barrier_standard_error_is": "from the 0.27 eV by which such a contact's cells usually scatter", "chemical_potentials_against_the_elements_eV": {"Zn": -1.64, "O": -1.64, "Nb": -0.56, "Ni": -0.19}, "cells": [{"contact_face": "(101)", "contact_strains_percent": [4.9, 3.2], "area_angstrom2": 33.8, "formula": "Nb11Ni26O33Zn32", "electron_barrier_eV": -0.15, "hole_barrier_eV": 2.65, "interface_energy_J_per_m2": 0.52, "rough_electron_barriers_at_the_semiconductors_upper_and_lower_faces_from_the_field_in_its_middle_eV": [0.17, -0.46], "k_mesh": [6, 4, 1], "largest_force_eV_per_angstrom": 0.048, "relaxation_settled": true, "thickest_mixed_layer_angstrom": 0.0, "contact_atoms": 37, "contact_atoms_over_3.6_angstrom_from_the_semiconductors": 22, "structure_from_the_learned_potential": {"lattice_angstrom": [[0.0, 5.226, 0.0], [-6.478, 0.0, 0.0], [-2.48, -0.021, 36.986]], "species": ["Ni", "Nb", "Ni", "Ni", "Ni", "Ni", "Ni", "Nb", "Ni", "Nb", "Nb", "O", "Zn", "O", "Zn", "O", "O", "O", "Zn", "Zn", "O", "Zn", "O", "Zn", "Zn", "O", "Zn", "O", "Zn", "O", "Zn", "O", "Zn", "O", "Zn", "O", "Zn", "O", "Zn", "O", "Zn", "O", "Zn", "O", "Zn", "O", "Zn", "O", "Zn", "O", "Zn", "O", "Zn", "O", "Zn", "O", "Zn", "Zn", "O", "O", "Zn", "Zn", "O", "O", "Zn", "O", "Zn", "O", "Zn", "O", "Zn", "O", "Zn", "O", "O", "Zn", "Nb", "Nb", "Ni", "Ni", "Ni", "Ni", "Ni", "Ni", "Nb", "Ni", "Ni", "Nb", "Ni", "Ni", "Ni", "Ni", "Nb", "Ni", "Ni", "Nb", "Ni", "Ni", "Ni", "Ni", "Nb", "Ni"], "cartesian_positions_angstrom": [[-1.399, 3.094, -14.381], [-1.505, 0.476, -14.383], [-5.732, 1.738, -13.314], [-5.749, 4.391, -13.308], [-3.169, 1.734, -12.68], [-3.162, 4.431, -12.656], [-0.962, 0.496, -12.026], [-1.004, 3.014, -11.95], [-4.909, 3.08, -11.428], [-5.012, 0.453, -11.14], [-1.671, 0.008, -9.936], [-1.564, 3.302, -9.907], [-3.563, 2.742, -9.499], [-3.418, 0.627, -9.389], [-6.09, 2.729, -9.338], [-6.446, 0.606, -9.228], [-3.268, 3.2, -7.566], [-6.435, 3.202, -7.47], [-3.291, 5.161, -7.393], [-6.452, 5.161, -7.302], [-1.651, 0.605, -6.561], [-1.634, 2.596, -6.597], [-4.847, 0.613, -6.49], [-4.826, 2.582, -6.505], [-4.856, -0.013, -4.595], [-4.855, 3.243, -4.679], [-1.623, -0.01, -4.634], [-1.621, 3.233, -4.73], [0.0, 2.62, -3.74], [0.0, 0.64, -3.74], [-3.239, 2.62, -3.74], [-3.239, 0.64, -3.74], [-3.239, 0.008, -1.87], [-3.239, 3.253, -1.87], [0.0, 0.008, -1.87], [0.0, 3.253, -1.87], [-4.858, 2.62, -0.935], [-4.858, 0.64, -0.935], [-1.619, 2.62, -0.935], [-1.619, 0.64, -0.935], [-1.619, 0.008, 0.935], [-1.619, 3.253, 0.935], [-4.858, 0.008, 0.935], [-4.858, 3.253, 0.935], [-3.239, 2.62, 1.87], [-3.239, 0.64, 1.87], [0.0, 2.62, 1.87], [0.0, 0.64, 1.87], [0.0, 0.008, 3.74], [0.0, 3.253, 3.74], [-3.239, 0.008, 3.74], [-3.239, 3.253, 3.74], [-1.619, 2.615, 4.652], [-1.62, 0.633, 4.691], [-4.858, 2.615, 4.644], [-4.858, 0.637, 4.677], [-4.855, 5.217, 6.519], [-1.62, 5.22, 6.545], [-4.857, 3.24, 6.53], [-1.619, 3.239, 6.542], [-6.471, 2.592, 7.417], [-3.243, 2.591, 7.417], [-6.465, 0.615, 7.488], [-3.249, 0.614, 7.495], [-6.422, 5.191, 9.33], [-6.458, 3.216, 9.323], [-3.287, 5.192, 9.342], [-3.259, 3.217, 9.322], [-1.623, 2.567, 10.115], [-1.614, 0.599, 10.185], [-4.856, 2.547, 10.198], [-4.858, 0.585, 10.383], [-1.533, 0.198, 12.047], [-1.631, 3.118, 12.068], [-4.856, 3.134, 12.121], [-4.859, 0.31, 12.374], [-0.013, 3.024, 13.293], [-3.189, 3.057, 13.413], [-2.973, 0.474, 13.871], [-0.241, 0.464, 13.989], [-4.811, 4.412, 14.813], [-4.814, 1.708, 14.812], [-1.752, 4.284, 15.283], [-1.75, 1.842, 15.303], [-6.236, 3.069, 16.381], [-6.318, 0.454, 16.427], [-3.501, 3.065, 16.57], [-3.588, 0.451, 16.777], [-1.539, 4.386, 17.74], [-1.539, 1.75, 17.747], [-5.227, 4.395, 18.274], [-5.227, 1.739, 18.276], [-3.133, 3.069, 19.203], [-3.21, 0.455, 19.322], [-0.46, 3.067, 19.643], [-0.543, 0.454, 19.741], [-4.902, 4.348, 20.674], [-4.9, 1.786, 20.68], [-2.181, 4.369, 21.228], [-2.181, 1.767, 21.228], [-0.041, 3.063, 22.22], [-0.114, 0.442, 22.252]]}, "structure_relaxed_in_r2scan": {"lattice_angstrom": [[0.0, 5.226, 0.0], [-6.478, 0.0, 0.0], [-2.41, -0.016, 36.944]], "species": ["Ni", "Nb", "Ni", "Ni", "Ni", "Ni", "Ni", "Nb", "Ni", "Nb", "Nb", "O", "Zn", "O", "Zn", "O", "O", "O", "Zn", "Zn", "O", "Zn", "O", "Zn", "Zn", "O", "Zn", "O", "Zn", "O", "Zn", "O", "Zn", "O", "Zn", "O", "Zn", "O", "Zn", "O", "Zn", "O", "Zn", "O", "Zn", "O", "Zn", "O", "Zn", "O", "Zn", "O", "Zn", "O", "Zn", "O", "Zn", "Zn", "O", "O", "Zn", "Zn", "O", "O", "Zn", "O", "Zn", "O", "Zn", "O", "Zn", "O", "Zn", "O", "O", "Zn", "Nb", "Nb", "Ni", "Ni", "Ni", "Ni", "Ni", "Ni", "Nb", "Ni", "Ni", "Nb", "Ni", "Ni", "Ni", "Ni", "Nb", "Ni", "Ni", "Nb", "Ni", "Ni", "Ni", "Ni", "Nb", "Ni"], "cartesian_positions_angstrom": [[-1.39, 3.099, -14.403], [-1.52, 0.471, -14.367], [-5.744, 1.771, -13.306], [-5.776, 4.409, -13.283], [-3.174, 1.765, -12.72], [-3.165, 4.44, -12.694], [-0.957, 0.522, -12.013], [-1.027, 3.023, -11.948], [-4.894, 3.114, -11.421], [-5.027, 0.497, -11.139], [-1.637, 0.038, -9.946], [-1.539, 3.322, -9.888], [-3.535, 2.753, -9.522], [-3.388, 0.674, -9.356], [-6.064, 2.736, -9.361], [-6.407, 0.586, -9.21], [-3.264, 3.219, -7.555], [-6.422, 3.195, -7.473], [-3.309, 5.185, -7.441], [-6.448, 5.158, -7.323], [-1.655, 0.607, -6.57], [-1.629, 2.599, -6.616], [-4.85, 0.619, -6.48], [-4.816, 2.592, -6.511], [-4.855, -0.013, -4.61], [-4.855, 3.243, -4.667], [-1.626, -0.006, -4.666], [-1.62, 3.233, -4.725], [0.0, 2.62, -3.74], [0.0, 0.64, -3.74], [-3.239, 2.62, -3.74], [-3.239, 0.64, -3.74], [-3.239, 0.008, -1.87], [-3.239, 3.253, -1.87], [0.0, 0.008, -1.87], [0.0, 3.253, -1.87], [-4.858, 2.62, -0.935], [-4.858, 0.64, -0.935], [-1.619, 2.62, -0.935], [-1.619, 0.64, -0.935], [-1.619, 0.008, 0.935], [-1.619, 3.253, 0.935], [-4.858, 0.008, 0.935], [-4.858, 3.253, 0.935], [-3.239, 2.62, 1.87], [-3.239, 0.64, 1.87], [0.0, 2.62, 1.87], [0.0, 0.64, 1.87], [0.0, 0.008, 3.74], [0.0, 3.253, 3.74], [-3.239, 0.008, 3.74], [-3.239, 3.253, 3.74], [-1.619, 2.613, 4.664], [-1.62, 0.631, 4.684], [-4.858, 2.613, 4.658], [-4.858, 0.634, 4.671], [-4.863, 5.21, 6.529], [-1.624, 5.214, 6.553], [-4.865, 3.231, 6.531], [-1.623, 3.232, 6.541], [-6.479, 2.585, 7.451], [-3.248, 2.584, 7.442], [-6.472, 0.607, 7.48], [-3.254, 0.607, 7.481], [-6.447, 5.185, 9.351], [-6.478, 3.206, 9.332], [-3.294, 5.189, 9.353], [-3.264, 3.211, 9.321], [-1.64, 2.564, 10.182], [-1.629, 0.595, 10.185], [-4.86, 2.548, 10.23], [-4.873, 0.581, 10.352], [-1.683, 0.193, 12.078], [-1.662, 3.155, 12.086], [-4.889, 3.134, 12.117], [-4.837, 0.289, 12.36], [-0.017, 3.027, 13.246], [-3.174, 3.092, 13.583], [-3.047, 0.496, 13.91], [-0.259, 0.519, 13.94], [-4.93, 4.439, 14.805], [-4.898, 1.73, 14.825], [-1.683, 4.342, 15.283], [-1.712, 1.832, 15.318], [-6.239, 3.08, 16.45], [-6.334, 0.474, 16.445], [-3.499, 3.09, 16.519], [-3.562, 0.465, 16.723], [-1.558, 4.399, 17.742], [-1.558, 1.763, 17.753], [-5.161, 4.405, 18.261], [-5.157, 1.754, 18.269], [-3.11, 3.079, 19.217], [-3.191, 0.466, 19.322], [-0.409, 3.079, 19.592], [-0.506, 0.466, 19.692], [-4.882, 4.368, 20.65], [-4.879, 1.786, 20.66], [-2.107, 4.381, 21.206], [-2.109, 1.772, 21.203], [0.008, 3.083, 22.182], [-0.08, 0.458, 22.234]]}}, {"contact_face": "(001)", "contact_strains_percent": [3.2, 2.5], "area_angstrom2": 67.7, "formula": "Nb18Ni54O72Zn72", "electron_barrier_eV": -0.07, "hole_barrier_eV": 2.57, "interface_energy_J_per_m2": 1.24, "k_mesh": [6, 2, 1], "largest_force_eV_per_angstrom": 0.101, "relaxation_settled": true, "thickest_mixed_layer_angstrom": 0.0, "contact_atoms": 72, "contact_atoms_over_3.6_angstrom_from_the_semiconductors": 48, "structure_from_the_learned_potential": {"lattice_angstrom": [[0.0, 5.226, 0.0], [-12.955, 0.0, 0.0], [-6.442, 0.011, 39.211]], "species": ["Nb", "Nb", "Nb", "Ni", "Ni", "Ni", "Ni", "Ni", "Ni", "Ni", "Ni", "Ni", "Ni", "Ni", "Ni", "Ni", "Ni", "Ni", "Ni", "Ni", "Ni", "Nb", "Nb", "Nb", "Zn", "Zn", "O", "O", "Zn", "Zn", "O", "O", "O", "O", "Zn", "Zn", "O", "O", "Zn", "Zn", "Zn", "O", "Zn", "Zn", "O", "O", "O", "Zn", "O", "Zn", "O", "O", "Zn", "Zn", "O", "Zn", "O", "O", "O", "O", "Zn", "Zn", "Zn", "Zn", "Zn", "O", "Zn", "O", "Zn", "O", "Zn", "O", "Zn", "O", "Zn", "O", "Zn", "O", "Zn", "O", "Zn", "O", "Zn", "O", "Zn", "O", "Zn", "O", "Zn", "O", "Zn", "O", "Zn", "O", "Zn", "O", "Zn", "O", "Zn", "O", "Zn", "O", "Zn", "O", "Zn", "O", "Zn", "O", "Zn", "O", "Zn", "O", "Zn", "O", "Zn", "O", "Zn", "O", "Zn", "O", "Zn", "O", "Zn", "O", "Zn", "O", "Zn", "O", "Zn", "Zn", "Zn", "Zn", "O", "O", "O", "O", "Zn", "O", "Zn", "Zn", "O", "O", "Zn", "O", "Zn", "O", "O", "O", "Zn", "Zn", "O", "Zn", "Zn", "Zn", "O", "O", "Zn", "Zn", "O", "O", "O", "O", "Zn", "Zn", "O", "O", "Zn", "Zn", "Nb", "Nb", "Nb", "Ni", "Ni", "Ni", "Ni", "Ni", "Ni", "Ni", "Ni", "Ni", "Ni", "Ni", "Ni", "Ni", "Ni", "Ni", "Ni", "Ni", "Ni", "Nb", "Nb", "Nb", "Nb", "Nb", "Nb", "Ni", "Ni", "Ni", "Ni", "Ni", "Ni", "Ni", "Ni", "Ni", "Ni", "Ni", "Ni", "Ni", "Ni", "Ni", "Ni", "Ni", "Ni", "Nb", "Nb", "Nb"], "cartesian_positions_angstrom": [[-9.743, 3.049, -16.683], [-1.121, 3.058, -16.672], [-5.411, 3.057, -16.669], [-1.094, 0.438, -16.586], [-5.436, 0.437, -16.582], [-9.742, 0.446, -16.499], [-11.877, 4.372, -16.008], [-7.605, 4.372, -16.008], [-11.875, 1.726, -15.971], [-7.606, 1.725, -15.97], [-3.263, 4.46, -15.895], [-3.263, 1.671, -15.873], [-1.102, 1.767, -14.542], [-5.421, 1.766, -14.538], [-1.127, 4.336, -14.501], [-5.398, 4.335, -14.497], [-9.743, 4.299, -14.393], [-9.738, 1.806, -14.349], [-12.067, 3.097, -14.047], [-7.414, 3.097, -14.046], [-3.257, 3.108, -13.97], [-7.605, 0.407, -13.674], [-11.878, 0.407, -13.675], [-3.258, 0.511, -13.336], [-1.317, 2.881, -12.369], [-5.188, 2.878, -12.365], [-1.794, 0.678, -12.148], [-4.717, 0.683, -12.145], [-11.081, 2.67, -12.037], [-8.334, 2.67, -12.011], [-11.566, 0.626, -11.854], [-7.893, 0.624, -11.847], [-1.561, 3.239, -10.454], [-4.924, 3.24, -10.452], [-1.614, 5.22, -10.292], [-4.872, 5.221, -10.29], [-11.287, 3.187, -10.201], [-8.145, 3.189, -10.181], [-11.355, 5.148, -10.055], [-8.084, 5.15, -10.045], [-3.242, 2.616, -9.525], [-3.242, 0.633, -9.398], [-0.04, 2.574, -9.36], [-6.437, 2.574, -9.347], [-0.058, 0.603, -9.288], [-6.425, 0.604, -9.282], [-9.722, 0.571, -9.228], [-9.722, 2.534, -9.189], [-3.239, 3.23, -7.626], [-3.24, 5.22, -7.515], [-0.019, 3.221, -7.507], [-6.458, 3.222, -7.497], [-0.038, 5.2, -7.409], [-6.443, 5.2, -7.402], [-9.718, 3.217, -7.381], [-9.72, 5.187, -7.333], [-1.658, 0.629, -6.538], [-8.071, 0.616, -6.516], [-11.368, 0.616, -6.516], [-4.821, 0.629, -6.536], [-1.664, 2.61, -6.573], [-4.811, 2.61, -6.57], [-11.383, 2.594, -6.511], [-8.054, 2.594, -6.51], [-4.853, 0.002, -4.657], [-4.854, 3.243, -4.706], [-1.625, 0.002, -4.658], [-1.623, 3.243, -4.709], [-11.34, -0.002, -4.634], [-11.34, 3.248, -4.668], [-8.094, -0.002, -4.634], [-8.093, 3.248, -4.668], [-6.478, 2.62, -3.74], [-6.478, 0.64, -3.74], [-3.239, 2.62, -3.74], [-3.239, 0.64, -3.74], [0.0, 2.62, -3.74], [0.0, 0.64, -3.74], [-9.716, 2.62, -3.74], [-9.716, 0.64, -3.74], [-3.239, 0.008, -1.87], [-3.239, 3.253, -1.87], [0.0, 0.008, -1.87], [0.0, 3.253, -1.87], [-9.716, 0.008, -1.87], [-9.716, 3.253, -1.87], [-6.478, 0.008, -1.87], [-6.478, 3.253, -1.87], [-4.858, 2.62, -0.935], [-4.858, 0.64, -0.935], [-1.619, 2.62, -0.935], [-1.619, 0.64, -0.935], [-11.336, 2.62, -0.935], [-11.336, 0.64, -0.935], [-8.097, 2.62, -0.935], [-8.097, 0.64, -0.935], [-1.619, 0.008, 0.935], [-1.619, 3.253, 0.935], [-11.336, 0.008, 0.935], [-11.336, 3.253, 0.935], [-8.097, 0.008, 0.935], [-8.097, 3.253, 0.935], [-4.858, 0.008, 0.935], [-4.858, 3.253, 0.935], [-3.239, 2.62, 1.87], [-3.239, 0.64, 1.87], [0.0, 2.62, 1.87], [0.0, 0.64, 1.87], [-9.716, 2.62, 1.87], [-9.716, 0.64, 1.87], [-6.478, 2.62, 1.87], [-6.478, 0.64, 1.87], [0.0, 0.008, 3.74], [0.0, 3.253, 3.74], [-9.716, 0.008, 3.74], [-9.716, 3.253, 3.74], [-6.478, 0.008, 3.74], [-6.478, 3.253, 3.74], [-3.239, 0.008, 3.74], [-3.239, 3.253, 3.74], [-1.624, 2.617, 4.659], [-1.624, 0.632, 4.706], [-11.339, 2.612, 4.636], [-11.34, 0.637, 4.667], [-8.093, 2.612, 4.636], [-8.093, 0.637, 4.667], [-4.853, 2.617, 4.659], [-4.854, 0.632, 4.706], [-8.051, 5.213, 6.512], [-11.38, 5.213, 6.512], [-4.813, 5.229, 6.572], [-1.665, 5.229, 6.572], [-8.066, 3.235, 6.516], [-11.363, 3.236, 6.516], [-1.655, 3.248, 6.536], [-4.819, 3.248, 6.536], [-9.714, 2.584, 7.336], [-9.716, 0.613, 7.381], [-6.439, 2.596, 7.408], [-0.034, 2.596, 7.407], [-0.019, 0.617, 7.502], [-6.458, 0.616, 7.503], [-3.237, 2.615, 7.515], [-3.239, 0.625, 7.624], [-9.714, 5.162, 9.192], [-9.712, 3.198, 9.229], [-6.419, 3.23, 9.284], [-0.052, 3.229, 9.284], [-6.438, 5.2, 9.357], [-0.038, 5.2, 9.355], [-3.237, 3.258, 9.394], [-3.239, 5.241, 9.524], [-11.349, 2.552, 10.051], [-8.077, 2.552, 10.054], [-11.286, 0.591, 10.192], [-8.145, 0.592, 10.195], [-1.609, 2.62, 10.287], [-4.865, 2.622, 10.291], [-1.556, 0.639, 10.452], [-4.919, 0.64, 10.454], [-7.868, 3.259, 11.851], [-11.546, 3.251, 11.853], [-11.082, 0.074, 12.026], [-8.353, 0.077, 12.03], [-1.77, 3.3, 12.142], [-4.691, 3.305, 12.144], [-1.301, 0.287, 12.365], [-5.175, 0.287, 12.368], [-3.231, 3.136, 13.33], [-7.572, 3.034, 13.675], [-11.855, 3.034, 13.676], [-3.234, 0.506, 13.965], [-7.374, 0.498, 14.043], [-12.038, 0.498, 14.046], [-9.711, 4.432, 14.344], [-9.71, 1.697, 14.387], [-1.098, 1.735, 14.496], [-5.364, 1.735, 14.498], [-5.389, 4.39, 14.537], [-1.073, 4.394, 14.536], [-3.232, 4.302, 15.874], [-3.23, 1.861, 15.891], [-7.574, 4.352, 15.966], [-11.842, 4.352, 15.969], [-7.572, 1.774, 16.005], [-11.842, 1.774, 16.006], [-9.709, 3.071, 16.494], [-1.061, 3.063, 16.58], [-5.402, 3.063, 16.581], [-5.378, 0.456, 16.67], [-9.71, 0.447, 16.681], [-1.087, 0.457, 16.671], [-11.858, 3.074, 18.137], [-3.231, 3.075, 18.087], [-7.56, 3.074, 18.135], [-11.863, 0.455, 18.222], [-3.231, 0.457, 18.178], [-7.552, 0.454, 18.22], [-9.707, 4.382, 18.883], [-1.068, 4.375, 18.862], [-5.39, 4.375, 18.862], [-9.707, 1.756, 18.88], [-1.068, 1.766, 18.862], [-5.39, 1.766, 18.862], [-11.868, 4.379, 20.345], [-3.23, 4.369, 20.327], [-7.547, 4.379, 20.344], [-11.867, 1.762, 20.345], [-3.228, 1.77, 20.322], [-7.546, 1.762, 20.344], [-9.708, 3.069, 21.029], [-1.073, 3.066, 20.987], [-5.385, 3.066, 20.986], [-9.709, 0.462, 21.124], [-1.083, 0.46, 21.074], [-5.38, 0.46, 21.074]]}, "structure_relaxed_in_r2scan": {"lattice_angstrom": [[0.0, 5.226, 0.0], [-12.955, 0.0, 0.0], [-6.446, 0.008, 39.172]], "species": ["Nb", "Nb", "Nb", "Ni", "Ni", "Ni", "Ni", "Ni", "Ni", "Ni", "Ni", "Ni", "Ni", "Ni", "Ni", "Ni", "Ni", "Ni", "Ni", "Ni", "Ni", "Nb", "Nb", "Nb", "Zn", "Zn", "O", "O", "Zn", "Zn", "O", "O", "O", "O", "Zn", "Zn", "O", "O", "Zn", "Zn", "Zn", "O", "Zn", "Zn", "O", "O", "O", "Zn", "O", "Zn", "O", "O", "Zn", "Zn", "O", "Zn", "O", "O", "O", "O", "Zn", "Zn", "Zn", "Zn", "Zn", "O", "Zn", "O", "Zn", "O", "Zn", "O", "Zn", "O", "Zn", "O", "Zn", "O", "Zn", "O", "Zn", "O", "Zn", "O", "Zn", "O", "Zn", "O", "Zn", "O", "Zn", "O", "Zn", "O", "Zn", "O", "Zn", "O", "Zn", "O", "Zn", "O", "Zn", "O", "Zn", "O", "Zn", "O", "Zn", "O", "Zn", "O", "Zn", "O", "Zn", "O", "Zn", "O", "Zn", "O", "Zn", "O", "Zn", "O", "Zn", "O", "Zn", "O", "Zn", "Zn", "Zn", "Zn", "O", "O", "O", "O", "Zn", "O", "Zn", "Zn", "O", "O", "Zn", "O", "Zn", "O", "O", "O", "Zn", "Zn", "O", "Zn", "Zn", "Zn", "O", "O", "Zn", "Zn", "O", "O", "O", "O", "Zn", "Zn", "O", "O", "Zn", "Zn", "Nb", "Nb", "Nb", "Ni", "Ni", "Ni", "Ni", "Ni", "Ni", "Ni", "Ni", "Ni", "Ni", "Ni", "Ni", "Ni", "Ni", "Ni", "Ni", "Ni", "Ni", "Nb", "Nb", "Nb", "Nb", "Nb", "Nb", "Ni", "Ni", "Ni", "Ni", "Ni", "Ni", "Ni", "Ni", "Ni", "Ni", "Ni", "Ni", "Ni", "Ni", "Ni", "Ni", "Ni", "Ni", "Nb", "Nb", "Nb"], "cartesian_positions_angstrom": [[-9.739, 3.056, -16.7], [-1.109, 3.063, -16.681], [-5.416, 3.062, -16.679], [-1.095, 0.441, -16.559], [-5.43, 0.441, -16.558], [-9.739, 0.453, -16.489], [-11.858, 4.375, -16.013], [-7.621, 4.376, -16.011], [-11.856, 1.739, -15.967], [-7.623, 1.738, -15.967], [-3.262, 4.453, -15.906], [-3.262, 1.703, -15.879], [-1.1, 1.753, -14.531], [-5.422, 1.753, -14.528], [-1.125, 4.347, -14.486], [-5.396, 4.346, -14.484], [-9.74, 4.31, -14.379], [-9.738, 1.802, -14.335], [-12.08, 3.098, -14.035], [-7.399, 3.098, -14.035], [-3.258, 3.128, -13.95], [-7.594, 0.402, -13.692], [-11.883, 0.405, -13.692], [-3.258, 0.514, -13.342], [-1.334, 2.876, -12.382], [-5.171, 2.876, -12.378], [-1.812, 0.716, -12.126], [-4.698, 0.719, -12.122], [-11.059, 2.675, -12.054], [-8.363, 2.671, -12.032], [-11.604, 0.657, -11.855], [-7.858, 0.649, -11.85], [-1.561, 3.245, -10.452], [-4.926, 3.246, -10.449], [-1.615, 5.229, -10.31], [-4.871, 5.229, -10.306], [-11.285, 3.191, -10.21], [-8.151, 3.191, -10.192], [-11.357, 5.152, -10.09], [-8.084, 5.153, -10.08], [-3.242, 2.616, -9.541], [-3.242, 0.639, -9.388], [-0.037, 2.576, -9.374], [-6.443, 2.576, -9.363], [-0.058, 0.607, -9.286], [-6.428, 0.607, -9.28], [-9.723, 0.574, -9.238], [-9.723, 2.538, -9.197], [-3.24, 3.231, -7.622], [-3.24, 5.22, -7.524], [-0.018, 3.221, -7.506], [-6.461, 3.222, -7.497], [-0.039, 5.2, -7.424], [-6.442, 5.2, -7.418], [-9.719, 3.217, -7.38], [-9.72, 5.188, -7.356], [-1.656, 0.629, -6.535], [-8.073, 0.616, -6.517], [-11.366, 0.616, -6.518], [-4.823, 0.629, -6.534], [-1.664, 2.61, -6.581], [-4.813, 2.609, -6.578], [-11.384, 2.593, -6.517], [-8.055, 2.593, -6.516], [-4.852, 0.001, -4.666], [-4.854, 3.242, -4.703], [-1.625, 0.001, -4.667], [-1.623, 3.242, -4.705], [-11.34, -0.003, -4.644], [-11.34, 3.247, -4.665], [-8.093, -0.003, -4.644], [-8.093, 3.247, -4.664], [-6.478, 2.62, -3.74], [-6.478, 0.64, -3.74], [-3.239, 2.62, -3.74], [-3.239, 0.64, -3.74], [0.0, 2.62, -3.74], [0.0, 0.64, -3.74], [-9.716, 2.62, -3.74], [-9.716, 0.64, -3.74], [-3.239, 0.008, -1.87], [-3.239, 3.253, -1.87], [0.0, 0.008, -1.87], [0.0, 3.253, -1.87], [-9.716, 0.008, -1.87], [-9.716, 3.253, -1.87], [-6.478, 0.008, -1.87], [-6.478, 3.253, -1.87], [-4.858, 2.62, -0.935], [-4.858, 0.64, -0.935], [-1.619, 2.62, -0.935], [-1.619, 0.64, -0.935], [-11.336, 2.62, -0.935], [-11.336, 0.64, -0.935], [-8.097, 2.62, -0.935], [-8.097, 0.64, -0.935], [-1.619, 0.008, 0.935], [-1.619, 3.253, 0.935], [-11.336, 0.008, 0.935], [-11.336, 3.253, 0.935], [-8.097, 0.008, 0.935], [-8.097, 3.253, 0.935], [-4.858, 0.008, 0.935], [-4.858, 3.253, 0.935], [-3.239, 2.62, 1.87], [-3.239, 0.64, 1.87], [0.0, 2.62, 1.87], [0.0, 0.64, 1.87], [-9.716, 2.62, 1.87], [-9.716, 0.64, 1.87], [-6.478, 2.62, 1.87], [-6.478, 0.64, 1.87], [0.0, 0.008, 3.74], [0.0, 3.253, 3.74], [-9.716, 0.008, 3.74], [-9.716, 3.253, 3.74], [-6.478, 0.008, 3.74], [-6.478, 3.253, 3.74], [-3.239, 0.008, 3.74], [-3.239, 3.253, 3.74], [-1.625, 2.615, 4.667], [-1.623, 0.631, 4.703], [-11.34, 2.612, 4.645], [-11.34, 0.636, 4.664], [-8.093, 2.612, 4.645], [-8.093, 0.636, 4.664], [-4.852, 2.615, 4.667], [-4.854, 0.631, 4.704], [-8.051, 5.211, 6.518], [-11.379, 5.211, 6.518], [-4.813, 5.227, 6.581], [-1.664, 5.227, 6.58], [-8.068, 3.234, 6.517], [-11.361, 3.234, 6.518], [-1.654, 3.247, 6.534], [-4.822, 3.247, 6.534], [-9.715, 2.583, 7.358], [-9.715, 0.611, 7.381], [-6.439, 2.594, 7.423], [-0.036, 2.594, 7.422], [-0.017, 0.615, 7.501], [-6.46, 0.615, 7.503], [-3.238, 2.613, 7.524], [-3.238, 0.624, 7.622], [-9.714, 5.161, 9.2], [-9.714, 3.196, 9.24], [-6.422, 3.229, 9.285], [-0.051, 3.229, 9.284], [-6.441, 5.198, 9.372], [-0.034, 5.198, 9.369], [-3.237, 3.26, 9.386], [-3.238, 5.238, 9.542], [-11.351, 2.551, 10.087], [-8.078, 2.551, 10.09], [-11.282, 0.588, 10.201], [-8.148, 0.589, 10.205], [-1.609, 2.625, 10.307], [-4.864, 2.626, 10.309], [-1.555, 0.642, 10.451], [-4.919, 0.643, 10.451], [-7.838, 3.278, 11.856], [-11.586, 3.276, 11.855], [-11.063, 0.071, 12.043], [-8.37, 0.072, 12.048], [-1.791, 3.336, 12.124], [-4.676, 3.339, 12.125], [-1.319, 0.273, 12.38], [-5.151, 0.274, 12.382], [-3.233, 3.137, 13.342], [-7.564, 3.026, 13.695], [-11.855, 3.027, 13.694], [-3.233, 0.523, 13.953], [-7.366, 0.495, 14.036], [-12.052, 0.495, 14.037], [-9.709, 4.425, 14.337], [-9.709, 1.707, 14.381], [-1.098, 1.744, 14.487], [-5.366, 1.743, 14.488], [-5.392, 4.376, 14.533], [-1.072, 4.376, 14.532], [-3.231, 4.325, 15.882], [-3.231, 1.849, 15.909], [-7.592, 4.362, 15.969], [-11.825, 4.362, 15.97], [-7.591, 1.772, 16.014], [-11.826, 1.772, 16.014], [-9.709, 3.075, 16.491], [-1.064, 3.064, 16.562], [-5.399, 3.063, 16.562], [-5.385, 0.459, 16.684], [-9.709, 0.452, 16.704], [-1.077, 0.459, 16.684], [-11.866, 3.079, 18.124], [-3.231, 3.082, 18.079], [-7.551, 3.079, 18.123], [-11.866, 0.455, 18.207], [-3.231, 0.461, 18.144], [-7.551, 0.455, 18.206], [-9.708, 4.372, 18.872], [-1.074, 4.376, 18.85], [-5.388, 4.375, 18.85], [-9.708, 1.769, 18.869], [-1.074, 1.773, 18.847], [-5.388, 1.772, 18.846], [-11.865, 4.385, 20.331], [-3.23, 4.381, 20.308], [-7.551, 4.385, 20.33], [-11.865, 1.762, 20.328], [-3.23, 1.759, 20.305], [-7.551, 1.762, 20.327], [-9.708, 3.073, 21.034], [-1.073, 3.068, 20.971], [-5.388, 3.067, 20.97], [-9.708, 0.469, 21.098], [-1.073, 0.465, 21.053], [-5.388, 0.465, 21.053]]}}, {"contact_face": "(100)", "contact_strains_percent": [3.2, -4.3], "area_angstrom2": 67.7, "formula": "Nb21Ni63O64Zn64", "electron_barrier_eV": -0.11, "hole_barrier_eV": 2.61, "interface_energy_J_per_m2": 1.15, "k_mesh": [6, 2, 1], "largest_force_eV_per_angstrom": 0.083, "relaxation_settled": true, "thickest_mixed_layer_angstrom": 0.0, "contact_atoms": 84, "contact_atoms_over_3.6_angstrom_from_the_semiconductors": 60, "structure_from_the_learned_potential": {"lattice_angstrom": [[0.0, 5.226, 0.0], [-12.955, 0.0, 0.0], [-5.396, -2.616, 37.546]], "species": ["Nb", "Nb", "Nb", "Ni", "Ni", "Ni", "Ni", "Ni", "Ni", "Ni", "Ni", "Ni", "Ni", "Ni", "Ni", "Ni", "Ni", "Ni", "Ni", "Ni", "Ni", "Nb", "Nb", "Nb", "Zn", "Zn", "Zn", "O", "O", "Zn", "O", "O", "Zn", "O", "Zn", "Zn", "O", "O", "O", "Zn", "O", "O", "O", "Zn", "Zn", "Zn", "Zn", "O", "O", "O", "O", "O", "Zn", "Zn", "Zn", "Zn", "Zn", "O", "Zn", "O", "Zn", "O", "Zn", "O", "Zn", "O", "Zn", "O", "Zn", "O", "Zn", "O", "Zn", "O", "Zn", "O", "Zn", "O", "Zn", "O", "Zn", "O", "Zn", "O", "Zn", "O", "Zn", "O", "Zn", "O", "Zn", "O", "Zn", "O", "Zn", "O", "Zn", "O", "Zn", "O", "Zn", "O", "Zn", "O", "Zn", "O", "Zn", "O", "Zn", "O", "Zn", "O", "Zn", "O", "Zn", "O", "Zn", "O", "Zn", "O", "Zn", "Zn", "Zn", "Zn", "O", "O", "O", "O", "O", "Zn", "Zn", "Zn", "Zn", "O", "O", "O", "Zn", "O", "O", "O", "Zn", "Zn", "O", "Zn", "O", "O", "Zn", "O", "O", "Zn", "Zn", "Zn", "Nb", "Nb", "Nb", "Ni", "Ni", "Ni", "Ni", "Ni", "Ni", "Ni", "Ni", "Ni", "Ni", "Ni", "Ni", "Ni", "Ni", "Ni", "Ni", "Ni", "Ni", "Nb", "Nb", "Nb", "Ni", "Ni", "Ni", "Ni", "Ni", "Ni", "Ni", "Ni", "Ni", "Nb", "Nb", "Nb", "Ni", "Ni", "Ni", "Ni", "Ni", "Ni", "Ni", "Ni", "Ni", "Nb", "Nb", "Nb", "Ni", "Ni", "Ni", "Ni", "Ni", "Ni", "Ni", "Ni", "Ni", "Nb", "Nb", "Nb"], "cartesian_positions_angstrom": [[-7.171, 0.446, -14.616], [-11.474, 0.445, -14.567], [-2.807, 0.446, -14.561], [-4.99, 1.785, -14.572], [-2.771, 3.047, -14.526], [-9.305, 4.319, -14.559], [-9.315, 1.792, -14.56], [-4.982, 4.328, -14.56], [-11.418, 3.045, -14.491], [-7.093, 3.058, -14.515], [-0.647, 1.804, -14.43], [-0.64, 4.305, -14.43], [-4.353, 0.472, -12.629], [-8.687, 0.465, -12.628], [-10.774, 4.366, -12.551], [-2.191, 4.366, -12.522], [-6.474, 4.46, -12.524], [-10.8, 1.711, -12.491], [-6.481, 1.663, -12.512], [-0.007, 0.458, -12.452], [-2.171, 1.71, -12.455], [-4.37, 3.049, -12.27], [-8.542, 3.054, -12.25], [-12.936, 3.072, -12.004], [-11.412, 0.146, -10.41], [-1.561, 0.143, -10.388], [-8.065, 0.128, -10.364], [-11.564, 3.23, -10.335], [-1.392, 3.224, -10.366], [-4.856, 0.115, -10.333], [-4.725, 3.218, -10.3], [-8.24, 3.217, -10.28], [-6.477, 2.608, -9.436], [-9.757, 0.609, -9.373], [-3.058, 2.582, -9.376], [-9.903, 2.582, -9.367], [-3.191, 0.614, -9.335], [-6.468, 0.631, -9.316], [-0.006, 0.607, -9.236], [-12.96, 2.547, -9.078], [-6.477, 3.227, -7.575], [-9.744, 3.224, -7.532], [-3.213, 3.222, -7.537], [-9.721, 5.212, -7.493], [-3.235, 5.209, -7.465], [-6.479, 5.21, -7.446], [-12.956, 5.211, -7.37], [-12.958, 3.244, -7.321], [-8.107, 0.624, -6.56], [-4.854, 0.623, -6.552], [-11.31, 0.625, -6.523], [-1.641, 0.625, -6.513], [-4.861, 2.608, -6.585], [-8.096, 2.61, -6.585], [-1.669, 2.594, -6.473], [-11.29, 2.596, -6.474], [-4.857, 0.002, -4.664], [-4.858, 3.24, -4.718], [-1.622, 0.004, -4.636], [-1.625, 3.256, -4.649], [-11.332, 0.006, -4.642], [-11.33, 3.257, -4.649], [-8.099, 0.004, -4.669], [-8.096, 3.241, -4.718], [-6.478, 2.62, -3.74], [-6.478, 0.64, -3.74], [-3.239, 2.62, -3.74], [-3.239, 0.64, -3.74], [0.0, 2.62, -3.74], [0.0, 0.64, -3.74], [-9.716, 2.62, -3.74], [-9.716, 0.64, -3.74], [-3.239, 0.008, -1.87], [-3.239, 3.253, -1.87], [0.0, 0.008, -1.87], [0.0, 3.253, -1.87], [-9.716, 0.008, -1.87], [-9.716, 3.253, -1.87], [-6.478, 0.008, -1.87], [-6.478, 3.253, -1.87], [-4.858, 2.62, -0.935], [-4.858, 0.64, -0.935], [-1.619, 2.62, -0.935], [-1.619, 0.64, -0.935], [-11.336, 2.62, -0.935], [-11.336, 0.64, -0.935], [-8.097, 2.62, -0.935], [-8.097, 0.64, -0.935], [-1.619, 0.008, 0.935], [-1.619, 3.253, 0.935], [-11.336, 0.008, 0.935], [-11.336, 3.253, 0.935], [-8.097, 0.008, 0.935], [-8.097, 3.253, 0.935], [-4.858, 0.008, 0.935], [-4.858, 3.253, 0.935], [-3.239, 2.62, 1.87], [-3.239, 0.64, 1.87], [0.0, 2.62, 1.87], [0.0, 0.64, 1.87], [-9.716, 2.62, 1.87], [-9.716, 0.64, 1.87], [-6.478, 2.62, 1.87], [-6.478, 0.64, 1.87], [0.0, 0.008, 3.74], [0.0, 3.253, 3.74], [-9.716, 0.008, 3.74], [-9.716, 3.253, 3.74], [-6.478, 0.008, 3.74], [-6.478, 3.253, 3.74], [-3.239, 0.008, 3.74], [-3.239, 3.253, 3.74], [-1.618, 2.616, 4.665], [-1.62, 0.629, 4.718], [-11.338, 2.619, 4.636], [-11.342, 0.645, 4.646], [-8.093, 2.621, 4.644], [-8.092, 0.646, 4.648], [-4.86, 2.619, 4.671], [-4.857, 0.63, 4.717], [-8.049, 5.214, 6.474], [-11.386, 5.213, 6.471], [-4.858, 5.228, 6.585], [-1.624, 5.227, 6.585], [-11.354, 3.244, 6.511], [-8.067, 3.244, 6.522], [-1.614, 3.241, 6.552], [-4.867, 3.242, 6.56], [-9.72, 0.64, 7.315], [-9.714, 2.608, 7.37], [-3.239, 2.605, 7.447], [-12.948, 2.604, 7.464], [-6.48, 2.607, 7.498], [-12.93, 0.617, 7.535], [-6.505, 0.618, 7.534], [-3.24, 0.621, 7.575], [-9.72, 5.169, 9.072], [-9.716, 3.23, 9.234], [-3.228, 3.251, 9.317], [-12.901, 3.237, 9.331], [-6.664, 5.205, 9.371], [-12.769, 5.207, 9.374], [-6.514, 3.231, 9.375], [-3.24, 5.23, 9.437], [-4.999, 0.609, 10.288], [-1.487, 0.612, 10.294], [-1.611, 2.736, 10.322], [-11.105, 0.621, 10.363], [-8.328, 0.627, 10.325], [-4.823, 2.75, 10.367], [-11.27, 2.769, 10.385], [-8.167, 2.767, 10.411], [-9.692, 0.466, 11.997], [-5.308, 0.443, 12.259], [-1.133, 0.438, 12.264], [-11.885, 4.324, 12.445], [-9.718, 3.074, 12.452], [-3.246, 4.275, 12.511], [-7.56, 4.326, 12.498], [-3.239, 1.849, 12.523], [-11.906, 1.755, 12.511], [-7.536, 1.756, 12.559], [-5.451, 3.079, 12.631], [-1.112, 3.086, 12.618], [-10.354, 1.694, 14.423], [-10.36, 4.417, 14.422], [-3.858, 0.445, 14.516], [-8.176, 0.433, 14.5], [-1.745, 1.717, 14.546], [-6.077, 4.403, 14.567], [-12.486, 0.434, 14.511], [-1.753, 4.396, 14.558], [-6.067, 1.707, 14.567], [-12.521, 3.059, 14.55], [-8.236, 3.057, 14.578], [-3.935, 3.058, 14.62], [-11.785, 4.374, 16.634], [-3.161, 4.378, 16.686], [-7.484, 4.375, 16.674], [-11.786, 1.736, 16.632], [-3.16, 1.732, 16.683], [-7.483, 1.732, 16.672], [-9.732, 3.053, 16.627], [-1.09, 3.054, 16.65], [-5.42, 3.053, 16.691], [-9.613, 0.442, 16.595], [-0.965, 0.443, 16.644], [-5.291, 0.441, 16.674], [-10.377, 4.36, 18.743], [-1.746, 4.357, 18.769], [-6.067, 4.36, 18.8], [-10.379, 1.747, 18.744], [-1.747, 1.749, 18.769], [-6.067, 1.744, 18.8], [-12.458, 0.441, 18.756], [-3.832, 0.441, 18.798], [-8.149, 0.441, 18.762], [-12.565, 3.054, 18.75], [-3.938, 3.053, 18.797], [-8.251, 3.053, 18.775], [-11.792, 4.374, 20.854], [-3.163, 4.376, 20.885], [-7.47, 4.373, 20.897], [-11.792, 1.734, 20.857], [-3.163, 1.728, 20.888], [-7.471, 1.734, 20.898], [-9.725, 3.053, 20.876], [-1.097, 3.052, 20.865], [-5.417, 3.052, 20.925], [-9.602, 0.442, 20.881], [-0.967, 0.44, 20.886], [-5.296, 0.44, 20.955]]}, "structure_relaxed_in_r2scan": {"lattice_angstrom": [[0.0, 5.226, 0.0], [-12.955, 0.0, 0.0], [-5.376, -2.621, 37.565]], "species": ["Nb", "Nb", "Nb", "Ni", "Ni", "Ni", "Ni", "Ni", "Ni", "Ni", "Ni", "Ni", "Ni", "Ni", "Ni", "Ni", "Ni", "Ni", "Ni", "Ni", "Ni", "Nb", "Nb", "Nb", "Zn", "Zn", "Zn", "O", "O", "Zn", "O", "O", "Zn", "O", "Zn", "Zn", "O", "O", "O", "Zn", "O", "O", "O", "Zn", "Zn", "Zn", "Zn", "O", "O", "O", "O", "O", "Zn", "Zn", "Zn", "Zn", "Zn", "O", "Zn", "O", "Zn", "O", "Zn", "O", "Zn", "O", "Zn", "O", "Zn", "O", "Zn", "O", "Zn", "O", "Zn", "O", "Zn", "O", "Zn", "O", "Zn", "O", "Zn", "O", "Zn", "O", "Zn", "O", "Zn", "O", "Zn", "O", "Zn", "O", "Zn", "O", "Zn", "O", "Zn", "O", "Zn", "O", "Zn", "O", "Zn", "O", "Zn", "O", "Zn", "O", "Zn", "O", "Zn", "O", "Zn", "O", "Zn", "O", "Zn", "O", "Zn", "Zn", "Zn", "Zn", "O", "O", "O", "O", "O", "Zn", "Zn", "Zn", "Zn", "O", "O", "O", "Zn", "O", "O", "O", "Zn", "Zn", "O", "Zn", "O", "O", "Zn", "O", "O", "Zn", "Zn", "Zn", "Nb", "Nb", "Nb", "Ni", "Ni", "Ni", "Ni", "Ni", "Ni", "Ni", "Ni", "Ni", "Ni", "Ni", "Ni", "Ni", "Ni", "Ni", "Ni", "Ni", "Ni", "Nb", "Nb", "Nb", "Ni", "Ni", "Ni", "Ni", "Ni", "Ni", "Ni", "Ni", "Ni", "Nb", "Nb", "Nb", "Ni", "Ni", "Ni", "Ni", "Ni", "Ni", "Ni", "Ni", "Ni", "Nb", "Nb", "Nb", "Ni", "Ni", "Ni", "Ni", "Ni", "Ni", "Ni", "Ni", "Ni", "Nb", "Nb", "Nb"], "cartesian_positions_angstrom": [[-7.188, 0.454, -14.635], [-11.49, 0.458, -14.575], [-2.818, 0.46, -14.595], [-4.993, 1.798, -14.569], [-2.765, 3.054, -14.554], [-9.308, 4.334, -14.56], [-9.32, 1.802, -14.558], [-4.982, 4.335, -14.554], [-11.416, 3.057, -14.515], [-7.093, 3.068, -14.518], [-0.653, 1.81, -14.427], [-0.647, 4.322, -14.434], [-4.357, 0.485, -12.611], [-8.698, 0.476, -12.608], [-10.784, 4.38, -12.568], [-2.213, 4.386, -12.546], [-6.486, 4.47, -12.529], [-10.816, 1.716, -12.5], [-6.493, 1.673, -12.526], [-0.003, 0.46, -12.435], [-2.183, 1.709, -12.478], [-4.362, 3.052, -12.274], [-8.567, 3.061, -12.26], [-12.94, 3.084, -12.038], [-11.41, 0.145, -10.428], [-1.554, 0.147, -10.413], [-8.047, 0.142, -10.384], [-11.554, 3.256, -10.3], [-1.373, 3.236, -10.35], [-4.84, 0.122, -10.345], [-4.746, 3.213, -10.291], [-8.222, 3.218, -10.278], [-6.48, 2.61, -9.425], [-9.748, 0.613, -9.375], [-3.052, 2.589, -9.399], [-9.902, 2.586, -9.386], [-3.178, 0.619, -9.331], [-6.456, 0.634, -9.313], [-0.006, 0.618, -9.23], [-12.945, 2.557, -9.086], [-6.476, 3.229, -7.556], [-9.739, 3.224, -7.526], [-3.212, 3.222, -7.537], [-9.721, 5.212, -7.515], [-3.225, 5.21, -7.482], [-6.476, 5.213, -7.457], [-12.954, 5.208, -7.39], [-12.957, 3.243, -7.308], [-8.106, 0.621, -6.556], [-4.848, 0.621, -6.548], [-11.306, 0.622, -6.519], [-1.637, 0.623, -6.505], [-4.854, 2.604, -6.591], [-8.098, 2.605, -6.588], [-1.667, 2.591, -6.483], [-11.288, 2.592, -6.482], [-4.857, 0.001, -4.673], [-4.858, 3.239, -4.712], [-1.622, 0.0, -4.644], [-1.626, 3.253, -4.644], [-11.332, 0.004, -4.653], [-11.33, 3.255, -4.644], [-8.1, 0.003, -4.679], [-8.096, 3.241, -4.71], [-6.478, 2.62, -3.74], [-6.478, 0.64, -3.74], [-3.239, 2.62, -3.74], [-3.239, 0.64, -3.74], [0.0, 2.62, -3.74], [0.0, 0.64, -3.74], [-9.716, 2.62, -3.74], [-9.716, 0.64, -3.74], [-3.239, 0.008, -1.87], [-3.239, 3.253, -1.87], [0.0, 0.008, -1.87], [0.0, 3.253, -1.87], [-9.716, 0.008, -1.87], [-9.716, 3.253, -1.87], [-6.478, 0.008, -1.87], [-6.478, 3.253, -1.87], [-4.858, 2.62, -0.935], [-4.858, 0.64, -0.935], [-1.619, 2.62, -0.935], [-1.619, 0.64, -0.935], [-11.336, 2.62, -0.935], [-11.336, 0.64, -0.935], [-8.097, 2.62, -0.935], [-8.097, 0.64, -0.935], [-1.619, 0.008, 0.935], [-1.619, 3.253, 0.935], [-11.336, 0.008, 0.935], [-11.336, 3.253, 0.935], [-8.097, 0.008, 0.935], [-8.097, 3.253, 0.935], [-4.858, 0.008, 0.935], [-4.858, 3.253, 0.935], [-3.239, 2.62, 1.87], [-3.239, 0.64, 1.87], [0.0, 2.62, 1.87], [0.0, 0.64, 1.87], [-9.716, 2.62, 1.87], [-9.716, 0.64, 1.87], [-6.478, 2.62, 1.87], [-6.478, 0.64, 1.87], [0.0, 0.008, 3.74], [0.0, 3.253, 3.74], [-9.716, 0.008, 3.74], [-9.716, 3.253, 3.74], [-6.478, 0.008, 3.74], [-6.478, 3.253, 3.74], [-3.239, 0.008, 3.74], [-3.239, 3.253, 3.74], [-1.618, 2.614, 4.672], [-1.619, 0.628, 4.711], [-11.338, 2.614, 4.643], [-11.342, 0.642, 4.643], [-8.093, 2.618, 4.653], [-8.091, 0.643, 4.645], [-4.861, 2.617, 4.678], [-4.858, 0.629, 4.709], [-8.05, 5.209, 6.485], [-11.382, 5.206, 6.482], [-4.861, 5.221, 6.588], [-1.615, 5.22, 6.59], [-11.351, 3.239, 6.503], [-8.066, 3.239, 6.519], [-1.61, 3.237, 6.546], [-4.869, 3.237, 6.555], [-9.72, 0.635, 7.312], [-9.713, 2.601, 7.389], [-3.238, 2.603, 7.454], [-12.94, 2.6, 7.476], [-6.482, 2.603, 7.516], [-12.927, 0.613, 7.534], [-6.5, 0.615, 7.528], [-3.238, 0.62, 7.553], [-9.711, 5.177, 9.091], [-9.719, 3.236, 9.23], [-3.219, 3.251, 9.308], [-12.89, 3.234, 9.325], [-6.663, 5.204, 9.387], [-12.767, 5.204, 9.394], [-6.507, 3.231, 9.375], [-3.243, 5.227, 9.424], [-4.982, 0.608, 10.28], [-1.506, 0.606, 10.281], [-1.601, 2.737, 10.333], [-11.094, 0.619, 10.37], [-8.316, 0.648, 10.298], [-4.807, 2.758, 10.384], [-11.265, 2.766, 10.408], [-8.166, 2.762, 10.43], [-9.688, 0.472, 12.043], [-5.323, 0.448, 12.263], [-1.118, 0.439, 12.264], [-11.886, 4.322, 12.462], [-9.707, 3.072, 12.435], [-3.248, 4.285, 12.517], [-7.568, 4.327, 12.506], [-3.241, 1.858, 12.52], [-11.916, 1.772, 12.53], [-7.536, 1.769, 12.572], [-5.453, 3.089, 12.611], [-1.109, 3.098, 12.595], [-10.351, 1.706, 14.429], [-10.356, 4.42, 14.422], [-3.846, 0.452, 14.512], [-8.162, 0.442, 14.52], [-1.734, 1.721, 14.536], [-6.071, 4.412, 14.564], [-12.47, 0.439, 14.521], [-1.745, 4.408, 14.552], [-6.059, 1.718, 14.566], [-12.522, 3.07, 14.571], [-8.239, 3.068, 14.582], [-3.941, 3.064, 14.629], [-11.794, 4.371, 16.633], [-3.167, 4.372, 16.68], [-7.491, 4.37, 16.671], [-11.794, 1.748, 16.63], [-3.166, 1.747, 16.676], [-7.491, 1.748, 16.668], [-9.747, 3.059, 16.62], [-1.1, 3.058, 16.645], [-5.43, 3.059, 16.686], [-9.623, 0.446, 16.604], [-0.977, 0.449, 16.649], [-5.301, 0.447, 16.677], [-10.385, 4.367, 18.752], [-1.753, 4.367, 18.775], [-6.072, 4.367, 18.808], [-10.385, 1.746, 18.752], [-1.753, 1.747, 18.776], [-6.072, 1.744, 18.807], [-12.457, 0.445, 18.76], [-3.832, 0.445, 18.807], [-8.148, 0.444, 18.765], [-12.57, 3.056, 18.757], [-3.943, 3.056, 18.801], [-8.257, 3.056, 18.776], [-11.795, 4.369, 20.873], [-3.168, 4.368, 20.904], [-7.473, 4.368, 20.905], [-11.794, 1.746, 20.875], [-3.168, 1.744, 20.906], [-7.474, 1.746, 20.908], [-9.729, 3.056, 20.895], [-1.105, 3.057, 20.881], [-5.426, 3.056, 20.951], [-9.61, 0.446, 20.886], [-0.975, 0.444, 20.895], [-5.301, 0.443, 20.96]]}}], "notes_on_the_results": {"notes": ["at electron barriers under 0.37 eV the Fermi level is inside r²SCAN's own conduction band, whose electrons may hold the barrier up", "the search could add or remove atoms at the chemical potentials given, as if from a reservoir, and the interface energy includes what that gained; had the two crystals been their only source, with pure elements left over, the same cells would give 1.20 J/m², or less if those elements reacted in turn"]}, "run_times": ["structure search with the learned potential PET-MAD, 3 runs (102 to 216 atoms): 697 to 1,117 s each on 16 vCPUs (AMD EPYC).", "r²SCAN relaxation in our DFT code, 3 runs (102 to 216 atoms): 149 to 1,583 s each on 16 vCPUs (AMD EPYC).", "r²SCAN single point in our DFT code (102 atoms): 356 s on 16 vCPUs (AMD EPYC).", "r²SCAN single point in our DFT code (216 atoms): 257 s on 60 vCPUs (Intel Xeon).", "r²SCAN single point in our DFT code (212 atoms): 1,085 s on 16 vCPUs (AMD EPYC)."]}